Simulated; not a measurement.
{"formula": "Si", "space_group": "Cmcm", "property": "point defect", "of": {"defect": "B on Si's site", "site": ["Si", "8f", 0, 0.0287, 0.0906]}, "method": {"name": "DD-RSH-CAM supercell at one k-point, with the atoms held where r²SCAN left them after a search in PBEsol, and corrected for its size", "program": "VASP 6.6.1, with our DFT code for the band gap and the permittivities, and pydefect 0.10.1 for the correction", "known_error": "Four deep acceptors' levels were 0.4 to 1.2 eV deeper than measured."}, "notes": ["Only the nearest neighbours are listed, so longer bonds may be left out.", "A shallow level's depth isn't the hybrid's own, since the model takes its mass and permittivity from the study in r²SCAN."], "caution": "The crystal's structure or ground state is in some doubt; see the notes after the results.", "values": {"host_band_gap_eV": 1.0, "stable_charges": [0, -1], "transition_levels": [{"charges": "0/-1", "above_valence_band_eV": 0.03, "below_conduction_band_eV": 0.97, "kind": "shallow acceptor"}]}, "measured": ["Measured on Si (Fd-3m): defect level above the valence band 0.045 eV (for B, acceptor, -/0).", "Measured on Si (Fd-3m): defect level above the valence band 0.045 eV (for B, shallow acceptor).", "Measured on Si (diamond, Fd-3m): defect level above the valence band 0.045 eV (for B, acceptor).", "Measured on Si (phase not stated): defect level above the valence band 0.046 eV (for B, 4.2 K, acceptor, optical ionisation energy, about 1e16 dopants per cm3, infrared absorption)."], "structure": {"cell": {"a": 3.83, "b": 10.719, "c": 12.685}, "sites": [["Si", "8f", 0, 0.0287, 0.0906], ["Si", "8f", 0, 0.2427, 0.0549], ["Si", "8f", 0, 0.4287, 0.1573]], "relaxed_in": "r²SCAN", "starting_structure": "a calculated one from the Materials Project"}, "ground_state": {"method": "r²SCAN", "program": "our DFT code", "energy_above_hull_meV_per_atom": 110, "magnetic_order": "none"}, "notes_on_the_results": {"notes": ["Charges from +1 to −1 were calculated, in a supercell of 60 atoms whose images lie 10.7 Å apart. There, at one mean-value k-point, away from Γ, VASP relaxed eight defect structures with PBEsol, and then, with r²SCAN, the best at each charge that the defect held. A relaxation stops, often at its first step in the second functional, once it is predicted to gain under 4 meV more in the first or 8 meV in the second, and that gain is counted. One that runs out of steps may have up to 50 meV left. The size correction (after Kumagai and Oba) uses a static permittivity of 10.4 to 12.9 by axis. Of three sites it is on the one that is lowest at a charge of −1, by 0.03 and 0.11 eV in PBEsol. Its other charges were started only there, and on another site its levels may differ.", "VASP then ran DD-RSH-CAM on two of the defect's structures and on the perfect cell, with the atoms held. Those are the states that were stable in r²SCAN or might become so, and the hybrid hasn't tested any other charge. The valence-band top is the perfect cell's highest level, moved by r²SCAN's step from its k-point to the true top, and the gap of 1.0 eV is DD-RSH-CAM's by our DFT code. DD-RSH-CAM's share of exact exchange falls from 100% at short range to 9% at long range, which is the inverse of the crystal's electronic permittivity, and is half way between at 0.4 Å.", "As the Fermi level rises through the gap, the defect's charge goes from 0 to −1. (0/−1) is shallow: no deeper state of its hole was found, and a hydrogen-like model with a calculated band mass of 0.31 free-electron masses binds it by roughly 0.032 eV. No positive state was found to be stable in the gap.", "Counting from the valence-band top, the study from r²SCAN's energies, in HSE06's gap of 1.0 eV, has (0/−1) shallow, about 0.032 eV from the valence-band top by a hydrogen-like model.", "At a charge of −1, it has 4 Si at 2.08 Å, where Si had 4 Si at 2.34 to 2.38 Å.", "The remaining notes are on the crystal's structure and ground state.", "Another structure of this formula, a measured one (COD 4104917) in space group Fd-3m, lies 110 meV per atom below the crystal.", "At its size, the gap in r²SCAN is typically 20 to 40% too narrow, by our tests, and can be under half the real one."]}, "run_times": {"this_property": ["Our DFT code, r²SCAN DFPT permittivity and Born charges with their ground state (12 atoms, 180 k-points, 640-point k-mesh for the density and further k-points of its own for the field's response): 65 s on 16 vCPUs (AMD EPYC).", "Our DFT code, RPA@r²SCAN dielectric matrix at one q-point with its ground state (12 atoms, 3 k-points, 1,086 empty bands, 150 eV screening cutoff): 14 s on 16 vCPUs (AMD EPYC).", "Our DFT code, DD-RSH-CAM single point (12 atoms, 96 k-points): 45 s on 16 vCPUs (AMD EPYC).", "Our DFT code, DD-RSH-CAM's screened stand-in single point with band energies (12 atoms, 96 k-points, bands at 2 k-points): 88 s on 16 vCPUs (AMD EPYC).", "Our DFT code, r²SCAN single point (12 atoms, 40 k-points): 6 s on 4 vCPUs (AMD EPYC).", "Our DFT code, HSE06 single point with band energies (12 atoms, 96 k-points, bands at 2 k-points): 2.2 min on 16 vCPUs (AMD EPYC).", "Our DFT code, r²SCAN single point with band energies (12 atoms, 96 k-points, bands at 4 k-points): 9 s on 4 vCPUs (AMD EPYC).", "Our DFT code, r²SCAN DFPT Γ-point phonons, permittivity and Born charges with their ground state (12 atoms, 180 k-points, 640-point k-mesh for the density and further k-points of its own for the field's response): 2.1 min on 16 vCPUs (AMD EPYC).", "pydefect, finite-size charge corrections, 9 runs: 2 to 3 s each on 4 vCPUs (Intel Xeon), summing to 19 s.", "Its runs, timed or not, include those on the perfect crystal, and the semilocal search for the defect's structures."]}}